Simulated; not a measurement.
{"formula": "Hf2In4Ga", "space_group": "P4/mbm", "property": "Bader charges", "method": {"name": "r²SCAN, with Bader's analysis of the density", "program": "our DFT code", "known_error": "In our tests on over 100 crystals, our DFT code's and VASP's mean charges of an element differed by 0.01 e in the median, and by about 0.3 e at most, in perchlorates, where our DFT code's match a calculation with all the electrons."}, "notes": ["A Bader charge is not an oxidation state: in a salt it's usually smaller, and in an alloy it also counts how the atoms share the space.", "Our own script averages the atoms' charges, and gives any maximum of the density on a bond between two like atoms of a non-metal or metalloid to those atoms.", "Electrons between the atoms, as in an electride, count as an atom's unless the density has a maximum there.", "The values leave out spin–orbit coupling."], "values": {"mean_charges_e": {"Hf": 1.05, "In": -0.36, "Ga": -0.64}, "mean_basin_volumes_Å3": {"Hf": 16.9, "In": 25.3, "Ga": 20.6}}, "structure": {"cell": {"a": 10.124, "c": 3.035}, "sites": [["Hf", "4g", 0.1694, 0.6694, 0], ["In", "8j", 0.0674, 0.2103, 0.5], ["Ga", "2c", 0, 0.5, 0.5]], "relaxed_in": "r²SCAN", "starting_structure": "a calculated one, made by putting other elements into a structure from the Materials Project or the Crystallography Open Database and relaxing it with the learned potential PET-OMat"}, "ground_state": {"method": "r²SCAN", "program": "our DFT code", "energy_above_hull_meV_per_atom": 13, "magnetic_order": "none"}, "run_times": {"this_property": ["Our DFT code, r²SCAN single point with Bader charges (14 atoms, 288 k-points): 70 s on 4 vCPUs (Intel Xeon)."]}}